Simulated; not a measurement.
{"formula": "Rb3Ce3TiTe8", "space_group": "R-3m", "property": "Bader charges", "method": {"name": "r²SCAN+rVV10, with Bader's analysis of the density", "program": "our DFT code", "known_error": "In our tests on over 100 crystals, our DFT code's and VASP's mean charges of an element differed by 0.01 e in the median, and by about 0.3 e at most, in perchlorates, where our DFT code's match a calculation with all the electrons."}, "notes": ["Sites are numbered by element in the order of the structure's list, and are given only where an element's atoms differ by 0.05 e or more.", "A Bader charge is not an oxidation state: in a salt it's usually smaller, and in an alloy it also counts how the atoms share the space.", "Our own script averages the atoms' charges, and gives any maximum of the density on a bond between two like atoms of a non-metal or metalloid to those atoms.", "The values leave out spin–orbit coupling.", "The remaining notes are on the crystal's structure and ground state.", "r²SCAN leaves the 4f electron of trivalent Ce at the Fermi level, which can make an insulator a metal. A partly filled 4f shell has several states in r²SCAN, and a calculation can end in one that is up to 0.1 eV per atom above the lowest.", "Beside the open 4f shell of trivalent Ce, Eu or Yb, the gap in r²SCAN+rVV10 usually opens at the 4f levels, and was 4 to 8 times too narrow in our tests on five oxides.", "r²SCAN+rVV10 can choose the wrong magnetic order, or give one to a crystal that really has none."], "caution": "The crystal's structure or ground state is in some doubt; see the notes after the results.", "structure": {"cell": {"a": 9.01, "c": 25.835}, "sites": [["Rb", "9d", 0.5, 0, 0.5], ["Ce", "9e", 0.5, 0, 0], ["Ti", "3a", 0, 0, 0], ["Te", "6c", 0, 0, 0.263], ["Te", "18h", 0.15, 0.85, 0.0637]], "relaxed_in": "r²SCAN+rVV10", "starting_structure": "a calculated one from the Alexandria database"}, "values": {"mean_charges_e": {"Rb": 0.79, "Ce": 1.7, "Ti": 1.61, "Te": -1.13}, "charges_of_unlike_sites_e": {"Te1": -1.23, "Te2": -1.1}, "mean_basin_volumes_Å3": {"Rb": 30.1, "Ce": 23.1, "Ti": 11.8, "Te": 50.1}}, "ground_state": {"method": "r²SCAN+rVV10", "program": "our DFT code", "energy_above_hull_meV_per_atom": 79, "magnetic_order": "antiferromagnetic", "kind_of_order_is_decided_in_this_method": false}, "notes_on_the_results": {"notes": ["The basins leave out 6% of the cell, where the density is under 0.001 electrons per bohr³.", "The remaining notes are on the crystal's structure and ground state.", "The magnetic order is undecided, since the lowest states are too close to rank with confidence.", "The ground state's band edges weren't searched for again with spin–orbit coupling, so its gap with that may be too wide."]}, "run_times": {"this_property": ["Our DFT code, r²SCAN+rVV10 single point with Bader charges (30 atoms, 32 k-points, spin-polarised): 11 min on 32 vCPUs (Intel Xeon)."]}}